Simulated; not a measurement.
{"formula": "InTaO4", "space_group": "P2/c", "property": "relaxed structure and ground state", "method": {"name": "B3LYP", "program": "dft", "in_general": "The crystal is relaxed with density functional theory in a plane-wave PAW code, using B3LYP, a hybrid functional that was fitted to molecules, with a fifth of exact exchange, with spin. DFT starts from a learned potential's guess (PET-MAD or PET-OMat) where that lies near the starting structure, and from the starting structure too where the guess goes far. A few collinear magnetic orders are tried wherever a moment survives, and the relaxation keeps the starting symmetry unless such an order lowers it. All this is at 0 K, for perfectly ordered crystals, without zero-point energy, spin–orbit coupling, a Hubbard U or long-range dispersion forces. Here r²SCAN relaxes each crystal first and searches its magnetic orders. B3LYP then relaxes it again on a coarser k-mesh, and its energy is corrected to the usual mesh by the change that r²SCAN shows between the two. In HSE06, where we tested it, that leaves an error of about 2 meV per atom in an insulator, and up to 20 in a metal. Where both functionals give a crystal no moments and a gap of over 0.15 eV, and r²SCAN shows that the coarser mesh displaces its structure, that is corrected in the same way."}, "values": {"volume_Å3_per_atom": 12.39, "density_g_per_cm3": 8.03, "formation_energy_eV_per_atom": -2.579, "band_gap_eV": 5.45, "least_direct_gap_eV": 5.66, "magnetic_order": "none"}, "structure": {"cell": {"a": 4.868, "b": 5.86, "c": 5.214, "beta": 91.31}, "sites": [["In", "2e", 0, 0.1755, 0.25], ["Ta", "2f", 0.5, 0.6715, 0.25], ["O", "4g", 0.2399, 0.1237, 0.6002], ["O", "4g", 0.2877, 0.3948, 0.0644]], "relaxed_in": "B3LYP", "starting_structure": "a measured one from the Crystallography Open Database", "before_relaxation": {"space_group": "P2/c", "cell": {"a": 4.83, "b": 5.775, "c": 5.157, "beta": 91.43}, "sites": [["In", "2e", 0, 0.1784, 0.25], ["Ta", "2f", 0.5, 0.674, 0.25], ["O", "4g", 0.2398, 0.1191, 0.5986], ["O", "4g", 0.2848, 0.397, 0.0632]]}}, "measured": ["Measured at an unlisted temperature: a = 4.830 Å, b = 5.775 Å, c = 5.157 Å and β = 91.43° (Malingowski et al., Inorganic Chemistry, 2012; COD 4329321). The relaxed volume is 3.4% larger. In the measured cell, the relaxed fractional coordinates put every atom within 0.03 Å of its measured place."], "notes_on_the_results": {"notes": ["Relaxed InTaO₄: space group P2/c, 12 atoms in the primitive cell, 12.39 Å³ per atom, 8.03 g/cm³", "Neighbours: In has 6 O (2 at 2.15, 2 at 2.17 and 2 at 2.26 Å) [InO₆ octahedron, angles 78 to 106°]. Ta has 6 O (2 at 1.90, 2 at 2.00 and 2 at 2.14 Å) [TaO₆ octahedron, uneven bonds, angles 75 to 102°]. O1 has 1 Ta at 1.90 Å and 2 In at 2.17 and 2.26 Å. O2 has 2 Ta at 2.00 and 2.14 Å and 1 In at 2.15 Å. The shortest Ta–Ta distance is 3.29 Å, In–In 3.32 Å and In–Ta 3.64 Å.", "Formation energy: −2.579 eV per atom, from tetragonal In (space group I4/mmm), bcc Ta (space group Im-3m) and O₂ molecules.", "Magnetism: no moments.", "r²SCAN had relaxed the crystal to 12.09 Å³ per atom.", "Band gap (B3LYP): 5.45 eV, indirect, from a point near k = (0.33, 0, −0.27) to a point near k = (0.13, 0, 0.45). The least direct gap is 5.66 eV, at a point near k = (0.22, 0.03, −0.43). On this structure r²SCAN's gap is 4.12 eV, and its least direct gap is 4.32 eV. Here k is in the reciprocal axes of the conventional cell."]}, "run_times": {"this_calculation": ["r²SCAN single point, 4 runs (12 atoms): from 5 s (24 k-points) to 15 s (256 k-points) on 4 vCPUs (Intel Xeon), summing to 45 s.", "r²SCAN relaxation (12 atoms, 72 k-points, 6 steps): 8 s on 4 vCPUs (Intel Xeon).", "B3LYP relaxation (12 atoms, 24 k-points, 6 steps): 20 s on 16 vCPUs (AMD EPYC).", "r²SCAN single point with band energies (12 atoms, 72 k-points, bands at 149 k-points): 20 s on 16 vCPUs (Intel Xeon).", "r²SCAN single point with band energies, 2 runs (12 atoms, 72 k-points): 7 s (bands at 30 k-points) and 9 s (bands at 20 k-points) on 4 vCPUs (Intel Xeon).", "B3LYP single point with band energies (12 atoms, 36 k-points, bands at 8 k-points): 13 s on 16 vCPUs (AMD EPYC).", "Together these used 19 vCPU-minutes."]}}